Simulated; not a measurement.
{"material": "amorphous HfAl₂O₅", "defect": "Ir in place of Al", "method": "These results are calculated by density functional theory, in the hybrid HSE06 unless a key names another functional. The film is modelled by 6 periodic cells, with no surface, which were chosen from 8 for a low energy and a wide gap. First the learned potential PET-MAD-S 1.6 quenched them from the melt at about 70 K/ps, with springs to keep hot anions from pairing. r²SCAN then aged each by keeping whichever of over 100 local disturbances lowered it, and r²SCAN+rVV10 relaxed it to zero stress. Plain r²SCAN then relaxed its atoms once more. Each site is a random Al atom of a cell. The film only relaxes about the defect, and isn't melted or annealed with it, so an impurity that was there during growth may be bonded otherwise. Our plane-wave PAW DFT code relaxed each charge at fixed volume and spin, first in r²SCAN (500 eV) from distorted starts and from the neighbouring charges' structures, and then in HSE06 (450 eV) from the best of those, at the k-point (¼, ¼, ¼), with Γ too for the band edges. Spin–orbit coupling and zero-point motion are left out. Charged cells have Kumagai and Oba's correction, and vertical levels that of Gake et al., both in our own code, with the film's dielectric constants from perturbation theory in r²SCAN, at Γ in one to three of its cells.", "known_error": "In our tests, mostly on vacancies, H and main-group guests in oxides and nitrides, a site's thermodynamic level in HSE06 moved by 0.05 eV in VASP at the same structures (root mean square), by 0.2 in a cell four times as large, and by 0.2 with 60% more starts, which moved a mean of six sites by 0.1. Most hardly moved, and a few by 1 eV or more. Those starts moved HSE06's vertical levels by 0.4 eV, and formation energies in both HSE06 and r²SCAN by 0.2, apart from two sites in Si₃N₄. Where we compared them, HSE06's gaps of such cells lay from about 1.5 eV under measured ones (SiO₂ and AlN) to about 1 over (Nb₂O₅), so whether a level near an edge is in a real film's gap isn't settled.", "check_against_measurements": "In HSE06, eleven vertical levels in amorphous oxides were 0.9 eV from measured absorption, photoemission and detrapping energies (root mean square), which misses our bar of 0.6, though an absorption also has the attraction that these leave out. The error in a change was 1.2 eV, against 2.1 for predicting none. HSE06's thermodynamic levels in two silicate glasses failed against redox potentials in melts: under 80% of pairs were in order, and changes were worse than predicting none. A melt compensates each charge and these cells don't, and the errors follow the defect's charge, by about 1 eV for each unit.", "definitions": "A level is the Fermi level at which two relaxed charges are equal in energy, whatever barrier lies between them. A vertical level keeps the atoms of its first charge, and has no attraction between electron and hole. Each method's edges are its own highest filled and lowest empty levels of the same cell with nothing added. They can be tail states, and they and the film's own traps can lie on the miscoordinated atoms that a fast quench leaves. U is the level at which a charge gains an electron less that at which it loses one. It is given only at sites where every carrier is on or beside the defect, and the spin on the Ir changes in both steps with no bond between anions made or broken, so its mean needn't be the difference of the mean levels. A carrier counts as spread if under about half of it lies in a sphere of 15 atoms' volume. So small a cell can't hold a shallow, hydrogen-like state. A state with no unpaired electron is spin-restricted. Each method has its own state of each charge, which is the lowest that it found, except that one with a spread carrier has to be 0.7 eV lower to count, and one with a carrier trapped elsewhere 0.5 eV. Charges that weren't tried can be lower, as the film itself can trap further carriers. A bond is any contact within 0.45 Å of the covalent radii's sum that no third atom bridges at over 80°. Formation energies have the Fermi level at the method's own valence edge, and exchange atoms with fcc Ir and fcc Al. They leave out what the glass itself gained, where undoing the defect shows a gain. If the Ir held all the change, its formal valence would be the charge plus 3. An atom's spin or share is that in its Voronoi cell.", "charges_tried": ["+2", "+1", "0", "−1", "−2"], "site": "4 of 6", "place_angstrom": [3.9, 10.09, 0.85], "bonds_of_the_Al_that_was_there_in_r2scan": "O at 1.81, O at 1.83, O at 1.84, O at 1.88, O at 1.88 Å", "the_host_cells_atoms_by_number_of_bonds_in_r2scan": {"Al": {"4": 11, "5": 14, "6": 3}, "Hf": {"5": 1, "6": 5, "7": 7, "8": 1}, "O": {"3": 56, "4": 14}}, "structure_before_relaxing_made_from_the_r2scan_host": {"lattice_angstrom": [[10.934, -0.14, -0.253], [-0.141, 10.723, 0.307], [-0.256, 0.307, 10.741]], "positions_angstrom": {"Al1": [0.9, 2.64, 5.91], "Al2": [6.84, 1.38, 4.79], "Al3": [3.0, 7.56, 7.32], "Al4": [10.13, 5.94, 3.9], "Al5": [8.46, 6.09, 8.1], "Al6": [1.89, 6.0, 2.63], "Al7": [7.35, 5.9, 5.12], "Al8": [3.39, 3.3, 1.44], "Al9": [8.33, 7.01, 1.86], "Al10": [2.04, 9.38, 3.43], "Al11": [5.08, 3.22, 9.23], "Al12": [4.95, 5.26, 10.71], "Al13": [5.94, 6.22, 2.27], "Al14": [8.97, 0.22, 1.01], "Al15": [9.82, 8.04, 5.86], "Al16": [10.55, 1.04, 7.69], "Al17": [1.89, 9.73, 9.58], "Al18": [10.2, 8.96, 8.16], "Al19": [4.28, 7.53, 0.59], "Al20": [4.8, 0.83, 2.6], "Al21": [3.01, 4.69, 5.43], "Al22": [5.06, 3.91, 3.64], "Al23": [5.84, 6.25, 7.98], "Al24": [6.7, 0.94, -0.03], "Al25": [0.56, 5.75, 6.93], "Al26": [4.24, 2.04, 6.36], "Al27": [8.37, 3.32, 3.87], "Hf28": [4.0, 7.22, 4.4], "Hf29": [5.2, 9.39, 6.72], "Hf30": [0.33, 3.38, 2.32], "Hf31": [2.12, 2.41, 9.11], "Hf32": [7.44, 0.82, 7.65], "Hf33": [1.56, 6.05, 10.22], "Hf34": [10.25, 0.5, 3.95], "Hf35": [8.27, 3.82, 0.59], "Hf36": [10.69, 8.16, 0.79], "Hf37": [6.69, 8.68, 10.14], "Hf38": [0.94, 0.61, 0.81], "Hf39": [10.09, 3.58, 8.93], "Hf40": [7.44, 9.19, 4.22], "Hf41": [1.86, 10.45, 6.56], "O42": [3.47, 10.21, 2.67], "O43": [1.66, 6.58, 8.1], "O44": [9.22, 10.41, 8.23], "O45": [0.13, 1.85, 9.86], "O46": [1.21, 11.11, 8.51], "O47": [4.93, 4.64, 1.82], "O48": [6.63, 3.05, 3.89], "O49": [6.11, 0.31, 3.58], "O50": [8.25, 7.4, 5.01], "O51": [1.39, 4.44, 6.02], "O52": [7.1, 5.65, 6.84], "O53": [1.16, 10.37, 4.58], "O54": [1.91, 2.19, 1.54], "O55": [6.97, 10.4, 6.09], "O56": [7.01, 7.81, 2.64], "O57": [2.44, 1.8, 5.98], "O58": [3.19, 5.27, 3.77], "O59": [5.22, 0.73, 0.87], "O60": [6.11, 3.84, 10.69], "O61": [9.22, 3.45, 2.39], "O62": [10.06, 10.07, 0.39], "O63": [6.19, 1.78, 9.06], "O64": [8.75, 7.68, 0.3], "O65": [9.27, 7.61, 7.56], "O66": [0.29, 8.8, 9.83], "O67": [1.02, 6.71, 1.07], "O68": [3.43, 6.35, 10.47], "O69": [-0.01, 1.0, 6.14], "O70": [8.74, 4.92, 4.53], "O71": [2.76, 9.15, 8.17], "O72": [6.19, 1.91, 6.39], "O73": [0.29, 9.06, 6.97], "O74": [4.41, 7.23, 2.35], "O75": [7.53, 10.19, 0.2], "O76": [0.53, 2.8, 7.7], "O77": [6.3, 9.81, 8.47], "O78": [2.5, 0.6, 10.35], "O79": [4.18, 0.24, 6.24], "O80": [8.42, 4.79, 9.39], "O81": [3.49, 6.19, 6.14], "O82": [5.21, 9.02, 0.2], "O83": [3.61, 3.36, 10.44], "O84": [7.11, 7.07, 8.9], "O85": [5.04, 4.98, 8.83], "O86": [10.49, 1.15, 1.88], "O87": [10.36, 3.62, 0.23], "O88": [-0.1, 6.77, 5.61], "O89": [3.15, 8.67, 5.77], "O90": [0.32, 2.59, 4.22], "O91": [8.98, 2.14, 7.96], "O92": [8.61, 1.71, 4.59], "O93": [10.08, 5.15, 7.61], "O94": [7.62, 5.42, 1.79], "O95": [0.99, 9.52, 2.05], "O96": [8.11, 1.76, 0.65], "O97": [5.64, 8.34, 5.02], "O98": [4.2, 2.47, 2.83], "O99": [4.32, 3.54, 5.32], "O100": [2.15, 4.62, 1.44], "O101": [9.31, 9.54, 5.07], "O102": [4.77, 7.62, 7.74], "O103": [9.88, 7.18, 2.62], "O104": [5.92, 6.62, 0.36], "O105": [5.86, 5.68, 4.08], "O106": [2.15, 7.62, 3.52], "O107": [1.23, 4.25, 9.55], "O108": [3.85, 2.57, 8.04], "O109": [8.52, 10.3, 2.91], "O110": [0.46, 5.19, 3.32], "O111": [2.63, 8.92, 11.02], "Ir112": [3.9, 10.09, 0.85]}}, "gap_in_hse06_ev": 5.54, "gap_in_r2scan_ev": 4.41, "levels": [{"charges": "+2/+1", "above_valence_edge_in_hse06_ev": 0.83, "below_conduction_edge_in_hse06_ev": 4.71, "above_valence_edge_in_r2scan_ev": 0.15}, {"charges": "+1/0", "above_valence_edge_in_hse06_ev": 1.87, "below_conduction_edge_in_hse06_ev": 3.67, "above_valence_edge_in_r2scan_ev": 1.19}, {"charges": "0/−1", "above_valence_edge_in_hse06_ev": 2.88, "below_conduction_edge_in_hse06_ev": 2.66, "above_valence_edge_in_r2scan_ev": 2.02}, {"charges": "−1/−2", "above_valence_edge_in_hse06_ev": 3.72, "below_conduction_edge_in_hse06_ev": 1.82, "above_valence_edge_in_r2scan_ev": 2.81}], "vertical_levels": [{"from_charge": "+2", "to_charge": "+1", "above_valence_edge_in_hse06_ev": 2.43, "below_conduction_edge_in_hse06_ev": 3.1}, {"from_charge": "+1", "to_charge": "+2", "above_valence_edge_in_hse06_ev": -0.44, "below_conduction_edge_in_hse06_ev": 5.98, "notes_on_hse06": ["Here it lies within the valence band."]}, {"from_charge": "+1", "to_charge": "0", "above_valence_edge_in_hse06_ev": 3.15, "below_conduction_edge_in_hse06_ev": 2.39}, {"from_charge": "0", "to_charge": "+1", "above_valence_edge_in_hse06_ev": 0.74, "below_conduction_edge_in_hse06_ev": 4.79}, {"from_charge": "0", "to_charge": "−1", "above_valence_edge_in_hse06_ev": 4.5, "below_conduction_edge_in_hse06_ev": 1.03}, {"from_charge": "−1", "to_charge": "0", "above_valence_edge_in_hse06_ev": 1.66, "below_conduction_edge_in_hse06_ev": 3.88}, {"from_charge": "−1", "to_charge": "−2", "above_valence_edge_in_hse06_ev": 4.93, "below_conduction_edge_in_hse06_ev": 0.61}, {"from_charge": "−2", "to_charge": "−1", "above_valence_edge_in_hse06_ev": 2.24, "below_conduction_edge_in_hse06_ev": 3.3}], "u_by_charge_in_hse06_ev": {"+1": 1.04, "0": 1.01, "−1": 0.84}, "states_in_hse06": [{"charge": "+2", "unpaired_electrons": 0, "carriers": "on or beside the defect", "lowest_of_the_charges_tried_at_fermi_levels": "below 0.83 eV", "formation_energy_in_r2scan_ev": 7.24, "correction_included_in_hse06_ev": 0.99, "bonds_of_the_added_Ir": "O at 1.80, O at 1.83, O at 1.83, O at 2.00, O at 2.01 Å", "other_minima": [{"uncorrected_energy_over_this_in_hse06_ev": 0.24, "unpaired_electrons": 2}, {"uncorrected_energy_over_this_in_hse06_ev": 0.94, "unpaired_electrons": 4, "carriers": "some trapped elsewhere in the film"}], "unpaired_electrons_tried_in_either_method": [0, 2, 4], "starts": {"HSE06": 3, "r²SCAN": 21}, "largest_force_ev_per_angstrom": 0.038, "relaxed_positions_of_atoms_that_moved_over_0.15_angstrom": {"Al3": [3.05, 7.31, 7.57], "Al10": [1.97, 9.29, 3.61], "Al17": [1.84, 9.61, 9.35], "Al20": [4.93, 1.02, 2.67], "Hf33": [1.55, 5.89, 10.29], "Hf41": [1.84, 10.47, 6.41], "O42": [3.61, 10.33, 2.62], "O43": [1.64, 6.45, 8.21], "O53": [0.97, 10.42, 4.48], "O59": [5.35, 0.9, 0.96], "O62": [10.04, 10.01, 0.54], "O71": [2.76, 9.01, 7.96], "O79": [4.16, 0.24, 6.41], "O81": [3.29, 6.39, 6.07], "O89": [3.05, 9.07, 5.1], "O95": [1.2, 9.52, 2.0], "O106": [2.08, 7.53, 3.41], "O111": [2.66, 8.89, 10.83]}}, {"charge": "+1", "unpaired_electrons": 1, "carriers": "on or beside the defect", "lowest_of_the_charges_tried_at_fermi_levels": "above 0.83 eV and below 1.87 eV", "formation_energy_in_r2scan_ev": 7.38, "correction_included_in_hse06_ev": 0.34, "bonds_of_the_added_Ir": "O at 1.85, O at 1.91, O at 1.96, O at 2.01, O at 2.01 Å", "atoms_with_most_spin": [{"atom": "Ir112", "spin": 0.64}, {"atom": "O42", "spin": 0.15, "from_the_added_atom_angstrom": 2.0, "bonds": "Al at 1.81, Al at 1.95, Ir at 1.96 Å"}], "other_minima": [{"uncorrected_energy_over_this_in_hse06_ev": 0.38, "unpaired_electrons": 3}], "unpaired_electrons_tried_in_either_method": [1, 3, 5], "starts": {"HSE06": 2, "r²SCAN": 17}, "largest_force_ev_per_angstrom": 0.007, "relaxed_positions_of_atoms_that_moved_over_0.15_angstrom": {"Al3": [3.04, 7.34, 7.56], "Al17": [1.85, 9.64, 9.41], "Al20": [4.8, 0.97, 2.67], "Hf33": [1.56, 5.91, 10.3], "O42": [3.38, 10.46, 2.63], "O43": [1.64, 6.46, 8.21], "O49": [6.0, 0.34, 3.7], "O53": [0.98, 10.43, 4.5], "O59": [5.38, 0.84, 1.01], "O71": [2.74, 9.02, 7.98], "O79": [4.16, 0.25, 6.43], "O81": [3.28, 6.41, 6.07], "O82": [5.23, 8.97, 0.02], "O89": [3.09, 9.08, 5.13], "O109": [8.42, 10.4, 2.97], "O111": [2.65, 8.85, 10.84]}}, {"charge": "0", "unpaired_electrons": 0, "carriers": "on or beside the defect", "lowest_of_the_charges_tried_at_fermi_levels": "above 1.87 eV and below 2.88 eV", "formation_energy_in_r2scan_ev": 8.58, "bonds_of_the_added_Ir": "O at 1.89, O at 1.98, O at 2.02, O at 2.03, O at 2.11 Å", "other_minima": [{"uncorrected_energy_over_this_in_hse06_ev": 0.1, "unpaired_electrons": 2}, {"uncorrected_energy_over_this_in_hse06_ev": 0.22, "unpaired_electrons": 2}], "unpaired_electrons_tried_in_either_method": [0, 2, 4], "starts": {"HSE06": 3, "r²SCAN": 18}, "largest_force_ev_per_angstrom": 0.035, "relaxed_positions_of_atoms_that_moved_over_0.15_angstrom": {"O42": [3.21, 10.53, 2.7], "O49": [5.96, 0.32, 3.67], "O59": [5.37, 0.84, 1.0], "O78": [2.36, 0.56, 10.42], "O82": [5.2, 8.9, -0.12], "O111": [2.59, 8.78, 10.95]}}, {"charge": "−1", "unpaired_electrons": 1, "carriers": "on or beside the defect", "lowest_of_the_charges_tried_at_fermi_levels": "above 2.88 eV and below 3.72 eV", "formation_energy_in_r2scan_ev": 10.6, "correction_included_in_hse06_ev": -0.04, "bonds_of_the_added_Ir": "O at 1.90, O at 1.96, O at 2.01, O at 2.03 Å", "atoms_with_most_spin": [{"atom": "Ir112", "spin": 0.75}], "other_minima": [{"uncorrected_energy_over_this_in_hse06_ev": 0.32, "unpaired_electrons": 1}], "unpaired_electrons_tried_in_either_method": [1, 3], "starts": {"HSE06": 2, "r²SCAN": 15}, "largest_force_ev_per_angstrom": 0.033, "relaxed_positions_of_atoms_that_moved_over_0.15_angstrom": {"O42": [3.52, 10.2, 3.35], "O53": [0.99, 10.28, 4.58], "O59": [5.37, 0.9, 0.98], "O78": [2.34, 0.71, 10.32], "O82": [5.46, 8.87, 0.4], "O95": [1.16, 9.52, 1.98], "O111": [2.77, 8.84, 10.72], "Ir112": [4.1, 10.21, 0.42]}}, {"charge": "−2", "unpaired_electrons": 0, "carriers": "on or beside the defect", "lowest_of_the_charges_tried_at_fermi_levels": "above 3.72 eV", "formation_energy_in_r2scan_ev": 13.41, "correction_included_in_hse06_ev": 0.18, "bonds_of_the_added_Ir": "O at 2.00, O at 2.05, O at 2.05, O at 2.06 Å", "unpaired_electrons_tried_in_either_method": [0, 2, 4], "starts": {"HSE06": 1, "r²SCAN": 16}, "largest_force_ev_per_angstrom": 0.048, "relaxed_positions_of_atoms_that_moved_over_0.15_angstrom": {"Al8": [3.22, 2.87, 1.21], "Al16": [10.4, 1.02, 7.73], "Al17": [1.87, 9.57, 9.46], "Al20": [4.78, 0.69, 2.52], "Al22": [5.0, 3.86, 3.49], "Hf31": [2.05, 2.32, 8.7], "Hf33": [1.74, 5.79, 10.29], "O42": [3.55, 10.16, 3.31], "O45": [0.0, 1.81, 9.79], "O47": [5.18, 4.77, 1.93], "O49": [6.23, 0.34, 3.45], "O54": [1.8, 2.05, 1.95], "O57": [2.33, 1.87, 6.41], "O59": [5.26, 0.91, 0.78], "O67": [1.09, 6.59, 1.0], "O68": [3.51, 6.44, 10.58], "O71": [2.7, 9.09, 8.03], "O76": [0.27, 2.8, 7.62], "O78": [2.52, 1.69, 10.59], "O83": [3.76, 3.84, 10.5], "O85": [5.16, 5.08, 8.87], "O94": [7.77, 5.49, 1.84], "O98": [4.25, 2.42, 2.63], "O99": [4.17, 3.42, 5.19], "O100": [2.14, 4.43, 1.42], "O107": [1.24, 4.1, 9.41], "O108": [3.95, 2.73, 8.06], "O111": [2.57, 8.84, 10.89], "Ir112": [3.72, 10.37, 0.26]}}]}